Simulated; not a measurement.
{"formula": "MgCuP", "space_group": "P4/nmm", "property": "elastic stiffness", "method": {"name": "r²SCAN, from the stresses under strains of about 1% with the atoms relaxed, at 0 K", "program": "dft", "known_error": "In our tests of r²SCAN on semiconductors and insulators without moments, the bulk modulus was typically 6% from the measured one (167 crystals), and the shear modulus 4%, mostly too high (57). The strained cells have tetrahedra with Blöchl's correction."}, "notes": ["The constants are the independent ones, in Voigt's notation, with x along a and y in the plane of a and b.", "The first three moduli are a polycrystal's, as Hill's means of Reuss's and Voigt's bounds, and they give the sound speeds and the Debye temperature. The hydrostatic bulk modulus is a single crystal's, in the limit of zero pressure. The minimum conductivity is Cahill's estimate of what vibrations alone would carry in the same solid fully disordered, at high temperature, and isn't the crystal's.", "An elastically stable crystal can still have unstable vibrations."], "caution": "The crystal's structure or ground state is in some doubt; see the notes after the results.", "structure": {"origin_choice": 2, "cell": {"a": 3.827, "c": 6.128}, "sites": [["Mg", "2c", 0.25, 0.25, 0.3325], ["Cu", "2a", 0.75, 0.25, 0], ["P", "2c", 0.25, 0.25, 0.7529]], "relaxed_in": "r²SCAN", "starting_structure": "a calculated one from the Alexandria database"}, "values": {"bulk_modulus_GPa": 99.9, "shear_modulus_GPa": 49.5, "young_modulus_GPa": 128, "poisson_ratio": 0.29, "elastically_stable": true, "elastic_constants_GPa": {"C11": 190, "C12": 25.4, "C13": 74.9, "C33": 171, "C44": 66.0, "C66": 20.3}, "density_g_per_cm3": 4.4, "hydrostatic_bulk_modulus_GPa": 99.5, "bulk_modulus_bounds_GPa": [99.5, 100], "shear_modulus_bounds_GPa": [43.5, 55.6], "universal_anisotropy_index": 1.4, "bulk_over_shear_modulus": 2.02, "young_moduli_along_x_y_z_GPa": [157, 157, 119], "linear_compressibilities_along_x_y_z_per_TPa": [3.74, 3.74, 2.57], "longitudinal_sound_speed_km_per_s": 6.14, "transverse_sound_speed_km_per_s": 3.36, "mean_sound_speed_km_per_s": 3.74, "debye_temperature_K": 452, "minimum_lattice_thermal_conductivity_W_per_m_K": 1.2}, "ground_state": {"method": "r²SCAN", "program": "dft", "energy_above_hull_meV_per_atom": 19, "magnetic_order": "none"}, "notes_on_the_results": {"notes": ["The remaining notes are on the crystal's structure and ground state.", "The crystal lies 19 meV per atom above another structure of this formula, one from the Materials Project in space group Pnma.", "In r²SCAN, a gap as narrow as this crystal's is often half the real one, or less."]}, "run_times": {"this_property": ["r²SCAN relaxation in a fixed cell for the elastic constants, 4 runs (6 atoms, 3,564 k-points): from 14 s (4 steps) to 21 s (3 steps) on 16 vCPUs, summing to 66 s."]}}